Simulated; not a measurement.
{"formula": "Li2AlB5O10", "space_group": "P2_1/c", "property": "refractive index and optical absorption", "method": {"name": "r²SCAN by independent particles, moved to HSE06's gap, without excitons, local fields, phonons or spin–orbit coupling", "program": "dft", "known_error": "In our tests on 54 crystals with direct gaps over 1.2 eV, it missed the refractive index measured below the gap by 3% on average, while Abbe numbers were about a quarter too high, and absorption near the edge was often only half the measured."}, "notes": ["The onsets share the error of HSE06's gap. In our tests on 19 crystals other than halides to which it gave over 6 eV, HSE06 missed the measured gap, mostly an edge of absorption, by 0.65 eV on average, and was usually too narrow.", "The remaining notes are on the crystal's structure and ground state.", "The gap in r²SCAN is typically 20 to 30% too narrow, by our tests."], "values": {"refractive_index_at_long_wavelengths": 1.54, "electronic_permittivity": 2.37, "refractive_index_at_589_nm": 1.55, "refractive_index_at_589_nm_by_polarisation": {"along c": 1.53, "along a": 1.54, "along b": 1.58}, "birefringence_at_long_wavelengths": 0.054, "birefringence_at_589_nm": 0.056, "abbe_number": 81, "onset_of_direct_absorption_at_1_per_μm_eV": 8.21, "onset_above_band_gap_eV": 0.74, "onset_of_direct_absorption_at_10_per_μm_eV": 8.91, "direct_absorption_at_589_nm_per_μm": 0, "efficiency_of_an_ideal_solar_cell_0.5_μm_thick_by_direct_absorption_percent": 0.0}, "structure": {"cell": {"a": 7.058, "b": 14.925, "c": 7.055, "beta": 90.71}, "sites": [["Li", "4e", 0.1015, 0.1718, 0.498], ["Li", "4e", 0.3016, 0.5711, 0.5864], ["Al", "4e", 0.1488, 0.1244, 0.0376], ["B", "4e", 0.2008, 0.0287, 0.4022], ["B", "4e", 0.2108, 0.7207, 0.52], ["B", "4e", 0.2416, 0, 0.7361], ["B", "4e", 0.3199, 0.6199, 0.0067], ["B", "4e", 0.4552, 0.2463, 0.4996], ["O", "4e", 0.081, 0.6544, 0.5318], ["O", "4e", 0.1492, 0.092, 0.2749], ["O", "4e", 0.1633, 0.0518, 0.5907], ["O", "4e", 0.1682, 0.6912, 0.9927], ["O", "4e", 0.2399, 0.0312, 0.9176], ["O", "4e", 0.2735, 0.2248, 0.0122], ["O", "4e", 0.2812, 0.5512, 0.8587], ["O", "4e", 0.3175, 0.5804, 0.1954], ["O", "4e", 0.3994, 0.6934, 0.5404], ["O", "4e", 0.4964, 0.159, 0.5267]], "relaxed_in": "r²SCAN", "starting_structure": "a measured one from the Crystallography Open Database"}, "ground_state": {"method": "r²SCAN", "program": "dft", "energy_above_hull_meV_per_atom": 9, "magnetic_order": "none"}, "notes_on_the_results": {"notes": ["Every transition is moved up by 1.17 eV, which makes the least direct gap 7.50 eV, as in HSE06. The band gap in HSE06 is 7.47 eV, and without phonons nothing is absorbed between the two.", "The transition across r²SCAN's least direct gap, at Γ, is forbidden or nearly so: its Kane energy 2|p|²/m is under 0.01 eV. The first transition at that point whose mean Kane energy is 1 eV or more lies 1.15 eV higher.", "Direct absorption that is under 1 per μm, but can still matter in a thick piece, begins at the least direct gap of 7.50 eV.", "Some polarisation reaches 1 per μm at 8.13 eV, and at 8.32 eV all of them do, a spread of 0.19 eV. The first polarisation lies along a and the last at 21° from c, 69° apart.", "Up to 14 eV, the mean ε₂, smoothed by 0.1 eV, has a peak of 2.8 at 10.4 eV."]}, "run_times": {"this_property": ["HSE06 single point with band energies (72 atoms, 8 k-points, bands at 4 k-points): 29 s on 32 vCPUs (AMD EPYC).", "r²SCAN single point with independent-particle optics (72 atoms, 24 k-points, 356 bands, k·p interpolation between the k-points): 78 s on 16 vCPUs (AMD EPYC).", "r²SCAN single point with independent-particle optics (72 atoms, 24 k-points, 1 k-point for the optics, 127 empty bands): 44 s on 16 vCPUs (AMD EPYC).", "Together these used 48 vCPU-minutes."]}}